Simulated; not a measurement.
{"formula": "Mg2ScPN4", "space_group": "Pmn2_1", "property": "dielectric response", "method": {"name": "r²SCAN perturbation theory, at 0 K", "program": "dft", "known_error": "In our tests against measurements, in r²SCAN, electronic permittivities under 5, in transition metals' compounds, were typically 10% off (4 crystals), and static ones under 20 were 4% off (85, mostly measured at room temperature)."}, "notes": ["The indices and the reflectance, at normal incidence, hold well below the gap and above the vibrations, and the polarisability is by Clausius and Mossotti's relation. A single permittivity is a mean over directions, and the single index and the reflectance follow from the mean electronic permittivity. The principal indices are listed lowest first, and the birefringence is their spread.", "Tensors have x along a and y in the plane of a and b, and a Born tensor is that of the atom at its site's listed position, with a row for each direction of the field. An element's sites are numbered in the structure's order.", "The listed frequencies are harmonic, at Γ and transverse, with each degenerate set given once. Stability away from Γ wasn't calculated.", "The static permittivity is for a cell that keeps its shape, so it leaves out any part from a piezoelectric strain.", "The remaining notes are on the crystal's structure and ground state.", "The gap in r²SCAN is typically 20 to 30% too narrow, by our tests."], "caution": "Some of these results are doubtful; see the notes after them.", "values": {"static_permittivity": 10.3, "electronic_permittivity": 4.69, "ionic_permittivity": 5.61, "refractive_index": 2.17, "principal_refractive_indices": [2.105, 2.186, 2.206], "birefringence": 0.101, "reflectance_below_the_gap": 0.136, "electronic_polarisability_Å3_per_formula_unit": 12.3, "static_permittivity_tensor": [[10.1, 0, 0], [0, 8.24, 0], [0, 0, 12.6]], "electronic_permittivity_tensor": [[4.78, 0, 0], [0, 4.43, 0], [0, 0, 4.87]], "born_charges_e": [{"site": "Mg", "mean": 1.93, "tensor": [[1.69, 0.08, -0.02], [0.07, 2.12, -0.01], [0, -0.09, 1.97]]}, {"site": "Sc", "mean": 3.29, "tensor": [[3.54, 0, 0], [0, 2.71, -0.13], [0, -0.53, 3.63]]}, {"site": "P", "mean": 3.49, "tensor": [[4.28, 0, 0], [0, 2.72, -0.22], [0, 0.38, 3.48]]}, {"site": "N1", "mean": -2.65, "tensor": [[-1.97, 0, 0], [0, -2.73, -0.31], [0, -0.51, -3.26]]}, {"site": "N2", "mean": -2.57, "tensor": [[-1.97, 0, 0], [0, -2.33, 0.25], [0, 0.51, -3.4]]}, {"site": "N3", "mean": -2.71, "tensor": [[-3.63, -0.12, 0.13], [-0.28, -2.31, 0.29], [0.38, 0.13, -2.2]]}], "infrared_active_frequencies_cm-1": [184, 210, 252, 263, 274, 282, 304, 312, 328, 348, 358, 407, 412, 419, 429, 434, 448, 450, 464, 467, 551, 579, 582, 603, 624, 647, 663, 681, 801, 827, 839, 841, 880, 888, 897], "permittivity_that_each_adds": [0.0, 0.01, 0.0, 0.01, 0.01, 0.51, 0.03, 0.04, 0.03, 0.8, 0.0, 0.47, 0.19, 0.83, 0.05, 0.12, 0.0, 0.31, 0.01, 0.01, 0.22, 0.12, 0.15, 0.18, 0.05, 0.29, 0.17, 0.0, 0.0, 0.44, 0.18, 0.25, 0.06, 0.01, 0.06], "other_optical_frequencies_cm-1": [164, 200, 266, 329, 378, 419, 475, 572, 687, 865], "highest_polar_longitudinal_frequency_cm-1": 978}, "structure": {"cell": {"a": 6.576, "b": 5.624, "c": 5.061}, "sites": [["Mg", "4b", 0.2466, 0.1687, 0], ["Sc", "2a", 0, 0.3514, 0.4945], ["P", "2a", 0, 0.6761, 0.0139], ["N", "2a", 0, 0.3913, 0.9169], ["N", "2a", 0, 0.6855, 0.3401], ["N", "4b", 0.2111, 0.8102, 0.9113]], "relaxed_in": "r²SCAN", "starting_structure": "a calculated one from the Alexandria database"}, "ground_state": {"method": "r²SCAN", "program": "dft", "energy_above_hull_meV_per_atom": 92, "magnetic_order": "none"}, "notes_on_the_results": {"notes": ["The k-mesh may be coarse for the vibrations. It wasn't refined further, since a small error in their forces would change the static permittivity by under 4%.", "Of the 5.61 that the ions add to the mean permittivity, 0.83 comes from the vibration at 419 cm⁻¹ (kinetic energy 46% N, 29% Sc and 16% P), 0.80 from that at 348 cm⁻¹ (65% Mg, 16% N and 16% P) and 0.51 from that at 282 cm⁻¹ (67% Sc and 17% Mg). The polar vibrations' mean frequency, weighted by what each adds and taken over inverse squares, is 432 cm⁻¹.", "The lowest optical vibration's kinetic energy is 49% Sc, 32% N and 12% P, and the highest one's 80% N and 18% P."]}, "run_times": {"this_property": ["r²SCAN DFPT Γ-point phonons, permittivity and Born charges with their ground state (16 atoms, 48 k-points, further k-points of its own for the field's response): 42 s on 16 vCPUs (Intel Xeon)."]}}